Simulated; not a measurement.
{"film": "amorphous In–Ga–Zn oxide (In:Ga:Zn = 1:1:4)", "defect": "none", "method": "Plane-wave PAW DFT in VASP 6.6.1, with the potentials In_d, Ga_d_GW, Zn, O and H, at 450 eV, in a periodic amorphous cell of about 72 metal atoms, made self-consistent at the one k-point (¼, ¼, ¼). Each run begins with a rough one in PBEsol, which in a charged cell gives a BRMIX warning, as it starts from neutral atoms. Every run is a single point at a structure that r²SCAN relaxed in our DFT code, in a cell that a learned potential had quenched. The O K edge is the absorption of X-rays by one O's 1s electron, in the dipole approximation, as the mean of three polarisations. The cell is made self-consistent, without spin, with a whole 1s electron or half of one taken from that O and from the cell, in the meta-GGA r²SCAN or LAK. With that density held, the empty levels are found at four special k-points. A line's energy is its level, plus the cost in total energy of the whole hole in the same functional, plus one constant for each method, which puts crystalline ZnO's highest peak at 537.6 eV, the median of seven published spectra, which span 1.1 eV. Lines are Gaussians, 1 eV wide at half height, and there are no vibrations or excitations of a second electron. Everything is for 528 to 548 eV. The edge is where the cross-section first reaches 0.25 Mb, the mean energy is weighted by it, and a peak is a maximum that stands out by 3% of the highest. An initial-state shift is the depth of r²SCAN's 1s level with no hole, less the mean in the perfect cell. The O were drawn at random. In, Ga and Zn count as bonded to O within 2.65, 2.35 and 2.5 Å, and to H within 2.45, 2.2 and 2.25, and H to O within 1.3.", "film's_making": "The film is modelled by 6 cubic, periodic and stoichiometric cells of 156 atoms, with no surface and no hydrogen of their own. A learned potential cooled each from a melt, at 10 K/ps from 1,900 to 700 K, at no pressure. 2 more of this film's cells were dropped for beginning to crystallise. r²SCAN relaxed the cells to zero pressure, though a cube keeps a shear stress of about 1 GPa, and aged them: it put a vacancy (neutral, and +2) or a proton at each O, or a hydride beside each metal atom, relaxed, undid that and relaxed again, and kept any form that was over 0.04 eV lower with no O–O or metal–metal bond. A wider search can still find lower ones. A sputtered or ALD film isn't made so, and its structure may differ.", "known_errors": "At three sites in r²SCAN with a whole hole, a 3×3×3 mesh in place of the four k-points changed the cross-section by 1% on average, and moved the edge and peaks by at most 0.1 eV, though a faint peak can come or go. No larger cell was tried, and no second code has repeated a spectrum.", "lab_check": "Six measured peaks of crystalline β-Ga₂O₃, In₂O₃ and Mg(OH)₂ were compared with our nearest ones. On the scale that we had fixed beforehand, from the highest peaks of ZnO and MgO, r²SCAN's with a whole hole were 1.0 eV off on average, or 30% of the peaks' spacing, which misses our bar of 15%. That matched different peaks of MgO, so after seeing the spectra we set the scale here on ZnO alone. On it the miss is 0.5 eV (15%) with a whole hole in either functional, which is no fresh test. Half a hole does as well on the oxides, but gives no separate first peak in the hydroxide. The heights weren't checked, and we found no measured spectrum of a film like these or of a defect.", "series": "O K edges: perfect cells of amorphous In–Ga–Zn oxide (In:Ga:Zn = 1:1:4)", "cell": {"name": "cell 1", "atoms": "In12 Ga12 Zn48 O84", "side_Å": 12.49, "film's_density_g/cm³": 5.7}, "atoms": [{"O": "atom 107", "neighbours_(and_how_many_O_each_metal_has)": "Ga at 1.86 Å (4 O), Zn at 1.90 Å (4 O), Zn at 1.96 Å (4 O), Zn at 2.09 Å (5 O)", "initial-state_shift_in_r²SCAN_eV": -0.08, "cross-section_in_Mb_at_every_0.5_eV_from_528_eV": {"r²SCAN, whole hole": "0.00 0.00 0.00 0.00 0.00 0.00 0.01 0.03 0.08 0.15 0.26 0.42 0.61 0.75 0.85 0.93 1.08 1.22 1.12 1.06 1.17 1.11 0.96 0.81 0.62 0.47 0.38 0.32 0.30 0.31 0.33 0.33 0.30 0.29 0.29 0.32 0.34 0.34 0.35 0.38 0.43"}, "peaks_in_eV_(and_Mb)": {"r²SCAN, whole hole": "536.5 (1.22), 538.1 (1.18), 543.2 (0.34)", "r²SCAN, half a hole": "538.3 (1.43)", "LAK, whole hole": "536.4 (1.19), 538.1 (1.13)"}, "edge_eV": {"r²SCAN, whole hole": 532.98, "r²SCAN, half a hole": 532.91, "LAK, whole hole": 532.94}, "mean_energy_eV": {"r²SCAN, whole hole": 538.85, "r²SCAN, half a hole": 539.25, "LAK, whole hole": 538.81}}, {"O": "atom 81", "neighbours_(and_how_many_O_each_metal_has)": "Ga at 1.82 Å (4 O), Zn at 1.94 Å (4 O), Zn at 2.08 Å (5 O)", "initial-state_shift_in_r²SCAN_eV": -0.2, "cross-section_in_Mb_at_every_0.5_eV_from_528_eV": {"r²SCAN, whole hole": "0.00 0.00 0.00 0.00 0.00 0.01 0.04 0.13 0.26 0.46 0.69 0.79 0.81 0.97 1.20 1.29 1.07 0.87 0.76 0.66 0.57 0.45 0.42 0.39 0.34 0.34 0.37 0.38 0.40 0.45 0.46 0.39 0.36 0.39 0.42 0.45 0.45 0.46 0.47 0.45 0.44"}, "peaks_in_eV_(and_Mb)": {"r²SCAN, whole hole": "535.4 (1.30), 542.8 (0.46)", "r²SCAN, half a hole": "536.3 (1.32), 542.4 (0.55)", "LAK, whole hole": "535.3 (1.24), 542.8 (0.45)"}, "edge_eV": {"r²SCAN, whole hole": 531.95, "r²SCAN, half a hole": 531.92, "LAK, whole hole": 531.91}, "mean_energy_eV": {"r²SCAN, whole hole": 538.66, "r²SCAN, half a hole": 538.87, "LAK, whole hole": 538.63}}, {"O": "atom 85", "neighbours_(and_how_many_O_each_metal_has)": "Ga at 1.84 Å (4 O), Zn at 1.99 Å (4 O), Zn at 2.02 Å (4 O)", "initial-state_shift_in_r²SCAN_eV": -0.3, "cross-section_in_Mb_at_every_0.5_eV_from_528_eV": {"r²SCAN, whole hole": "0.00 0.00 0.00 0.00 0.00 0.02 0.06 0.16 0.30 0.50 0.71 0.91 1.04 0.95 0.82 0.74 0.66 0.68 0.74 0.69 0.62 0.64 0.72 0.68 0.56 0.46 0.44 0.46 0.48 0.49 0.48 0.47 0.45 0.43 0.45 0.45 0.41 0.39 0.36 0.34 0.36"}, "peaks_in_eV_(and_Mb)": {"r²SCAN, whole hole": "534.0 (1.04), 537.0 (0.74), 539.1 (0.72), 542.4 (0.49)", "r²SCAN, half a hole": "534.3 (1.05), 536.9 (0.87), 538.9 (0.89), 542.8 (0.61)", "LAK, whole hole": "533.9 (0.98), 537.0 (0.72), 539.1 (0.68), 542.5 (0.48)"}, "edge_eV": {"r²SCAN, whole hole": 531.85, "r²SCAN, half a hole": 531.74, "LAK, whole hole": 531.76}, "mean_energy_eV": {"r²SCAN, whole hole": 538.75, "r²SCAN, half a hole": 538.98, "LAK, whole hole": 538.73}}, {"O": "atom 128", "neighbours_(and_how_many_O_each_metal_has)": "Ga at 1.86 Å (4 O), Zn at 1.97 Å (4 O), In at 2.06 Å (5 O)", "initial-state_shift_in_r²SCAN_eV": -0.03, "cross-section_in_Mb_at_every_0.5_eV_from_528_eV": {"r²SCAN, whole hole": "0.00 0.00 0.00 0.00 0.00 0.02 0.07 0.15 0.27 0.43 0.63 0.81 0.94 1.02 1.02 0.96 0.78 0.71 0.80 0.90 0.82 0.64 0.55 0.50 0.43 0.36 0.36 0.39 0.38 0.36 0.37 0.42 0.41 0.33 0.29 0.31 0.35 0.37 0.38 0.38 0.40"}, "peaks_in_eV_(and_Mb)": {"r²SCAN, whole hole": "534.7 (1.03), 537.5 (0.90), 541.6 (0.39), 543.7 (0.43)", "r²SCAN, half a hole": "535.0 (1.14), 537.4 (1.20), 543.4 (0.53)", "LAK, whole hole": "534.6 (1.03), 537.5 (0.85), 543.7 (0.42)"}, "edge_eV": {"r²SCAN, whole hole": 531.93, "r²SCAN, half a hole": 531.83, "LAK, whole hole": 531.94}, "mean_energy_eV": {"r²SCAN, whole hole": 538.45, "r²SCAN, half a hole": 538.68, "LAK, whole hole": 538.4}}, {"O": "atom 149", "neighbours_(and_how_many_O_each_metal_has)": "Zn at 1.96 Å (4 O), Zn at 1.97 Å (4 O), Zn at 2.01 Å (4 O), In at 2.22 Å (6 O)", "initial-state_shift_in_r²SCAN_eV": -0.2, "cross-section_in_Mb_at_every_0.5_eV_from_528_eV": {"r²SCAN, whole hole": "0.00 0.00 0.00 0.00 0.00 0.02 0.07 0.18 0.34 0.55 0.76 0.74 0.74 0.78 0.77 0.82 0.90 0.88 0.80 0.71 0.67 0.68 0.77 0.81 0.70 0.58 0.50 0.46 0.42 0.36 0.33 0.33 0.35 0.37 0.36 0.38 0.40 0.43 0.43 0.39 0.35"}, "peaks_in_eV_(and_Mb)": {"r²SCAN, whole hole": "533.1 (0.77), 536.1 (0.91), 539.4 (0.81), 546.8 (0.44)", "r²SCAN, half a hole": "535.7 (0.99), 539.2 (1.02), 546.5 (0.51)", "LAK, whole hole": "533.0 (0.76), 536.0 (0.88), 539.4 (0.78), 546.8 (0.43)"}, "edge_eV": {"r²SCAN, whole hole": 531.72, "r²SCAN, half a hole": 531.62, "LAK, whole hole": 531.65}, "mean_energy_eV": {"r²SCAN, whole hole": 538.67, "r²SCAN, half a hole": 538.88, "LAK, whole hole": 538.64}}, {"O": "atom 95", "neighbours_(and_how_many_O_each_metal_has)": "Zn at 2.01 Å (4 O), Zn at 2.03 Å (4 O), In at 2.14 Å (5 O), In at 2.22 Å (5 O)", "initial-state_shift_in_r²SCAN_eV": 0.45, "cross-section_in_Mb_at_every_0.5_eV_from_528_eV": {"r²SCAN, whole hole": "0.00 0.00 0.00 0.00 0.00 0.00 0.02 0.09 0.29 0.55 0.72 0.85 0.91 0.94 1.06 1.19 1.15 0.99 0.91 0.84 0.65 0.52 0.51 0.50 0.43 0.34 0.28 0.28 0.30 0.31 0.32 0.31 0.29 0.28 0.28 0.28 0.29 0.32 0.33 0.36 0.38"}, "peaks_in_eV_(and_Mb)": {"r²SCAN, whole hole": "535.6 (1.20), 543.0 (0.32)", "r²SCAN, half a hole": "535.8 (1.37)", "LAK, whole hole": "535.5 (1.20)"}, "edge_eV": {"r²SCAN, whole hole": 531.92, "r²SCAN, half a hole": 531.69, "LAK, whole hole": 531.88}, "mean_energy_eV": {"r²SCAN, whole hole": 538.05, "r²SCAN, half a hole": 538.23, "LAK, whole hole": 538.0}}, {"O": "atom 155", "neighbours_(and_how_many_O_each_metal_has)": "Zn at 1.90 Å (4 O), Zn at 1.90 Å (4 O), In at 2.10 Å (5 O)", "initial-state_shift_in_r²SCAN_eV": -0.57, "cross-section_in_Mb_at_every_0.5_eV_from_528_eV": {"r²SCAN, whole hole": "0.00 0.00 0.00 0.00 0.01 0.03 0.09 0.20 0.41 0.74 0.92 0.82 0.77 0.75 0.68 0.68 0.76 0.75 0.68 0.68 0.67 0.63 0.63 0.63 0.65 0.62 0.49 0.41 0.37 0.31 0.29 0.30 0.32 0.33 0.33 0.36 0.43 0.46 0.45 0.43 0.42"}, "peaks_in_eV_(and_Mb)": {"r²SCAN, whole hole": "533.0 (0.92), 536.2 (0.78), 540.1 (0.65), 546.6 (0.46)", "r²SCAN, half a hole": "532.7 (0.78), 534.3 (0.84), 535.9 (0.94), 540.0 (0.89), 546.2 (0.50)", "LAK, whole hole": "532.9 (0.88), 536.2 (0.74), 546.5 (0.46)"}, "edge_eV": {"r²SCAN, whole hole": 531.65, "r²SCAN, half a hole": 531.46, "LAK, whole hole": 531.56}, "mean_energy_eV": {"r²SCAN, whole hole": 538.57, "r²SCAN, half a hole": 538.7, "LAK, whole hole": 538.53}}, {"O": "atom 80", "neighbours_(and_how_many_O_each_metal_has)": "Ga at 1.88 Å (5 O), Zn at 1.93 Å (4 O), In at 2.06 Å (5 O)", "initial-state_shift_in_r²SCAN_eV": -0.32, "cross-section_in_Mb_at_every_0.5_eV_from_528_eV": {"r²SCAN, whole hole": "0.00 0.00 0.00 0.00 0.01 0.03 0.09 0.21 0.38 0.56 0.79 0.89 0.83 0.67 0.56 0.64 0.71 0.67 0.70 0.70 0.65 0.65 0.67 0.64 0.60 0.62 0.62 0.56 0.50 0.50 0.51 0.48 0.42 0.38 0.37 0.37 0.37 0.37 0.39 0.40 0.38"}, "peaks_in_eV_(and_Mb)": {"r²SCAN, whole hole": "533.5 (0.89), 536.0 (0.71), 537.2 (0.71), 539.0 (0.67), 540.8 (0.63)", "r²SCAN, half a hole": "533.7 (0.94), 537.3 (0.86), 540.6 (0.79), 542.9 (0.68), 546.9 (0.47)", "LAK, whole hole": "533.3 (0.87), 535.9 (0.68), 537.3 (0.70)"}, "edge_eV": {"r²SCAN, whole hole": 531.61, "r²SCAN, half a hole": 531.48, "LAK, whole hole": 531.54}, "mean_energy_eV": {"r²SCAN, whole hole": 538.85, "r²SCAN, half a hole": 539.08, "LAK, whole hole": 538.81}}], "mean_spectrum_of_those_atoms": {"cross-section_in_Mb_at_every_0.5_eV_from_528_eV": {"r²SCAN, whole hole": "0.00 0.00 0.00 0.00 0.00 0.02 0.06 0.14 0.29 0.49 0.68 0.78 0.83 0.85 0.87 0.90 0.89 0.85 0.81 0.78 0.73 0.66 0.65 0.62 0.54 0.47 0.43 0.41 0.39 0.39 0.39 0.38 0.36 0.35 0.35 0.36 0.38 0.39 0.39 0.39 0.40", "r²SCAN, half a hole": "0.00 0.00 0.00 0.00 0.02 0.05 0.10 0.19 0.32 0.48 0.61 0.72 0.79 0.83 0.90 0.97 0.99 0.99 0.99 0.96 0.89 0.86 0.86 0.79 0.70 0.62 0.56 0.52 0.50 0.49 0.49 0.47 0.43 0.41 0.41 0.43 0.44 0.44 0.44 0.44 0.44", "LAK, whole hole": "0.00 0.00 0.00 0.00 0.00 0.02 0.07 0.16 0.31 0.52 0.69 0.77 0.81 0.83 0.85 0.88 0.86 0.81 0.77 0.74 0.70 0.64 0.63 0.59 0.52 0.45 0.41 0.39 0.38 0.37 0.37 0.37 0.36 0.34 0.34 0.36 0.37 0.39 0.39 0.39 0.39"}, "peaks_in_eV_(and_Mb)": {"r²SCAN, whole hole": "535.6 (0.91)", "r²SCAN, half a hole": "536.9 (0.99)", "LAK, whole hole": "535.5 (0.88)"}, "edge_eV": {"r²SCAN, whole hole": 531.88, "r²SCAN, half a hole": 531.74, "LAK, whole hole": 531.81}, "mean_energy_eV": {"r²SCAN, whole hole": 538.61, "r²SCAN, half a hole": 538.84, "LAK, whole hole": 538.57}}, "run_times": ["r²SCAN ground state, with core levels and field gradients, in VASP (156 atoms): 739 s on 16 vCPUs (AMD EPYC).", "r²SCAN single point with a core hole, and its absorption at that density, in VASP, 8 runs (156 atoms): 1,033 to 2,432 s each on 16 vCPUs (AMD EPYC, Intel Xeon).", "r²SCAN single point with half a core hole, and its absorption at that density, in VASP, 8 runs (156 atoms): 1,133 to 2,088 s each on 16 vCPUs (AMD EPYC, Intel Xeon).", "LAK single point with a core hole, and its absorption at that density, in VASP, 8 runs (156 atoms): 1,285 to 2,611 s each on 16 vCPUs (AMD EPYC, Intel Xeon).", "LAK ground state, with core levels and field gradients, in VASP (156 atoms): 659 s on 16 vCPUs (Intel Xeon)."]}